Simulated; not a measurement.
{"formula": "CuCrTiS4", "space_group": "P2/m", "property": "orbital make-up of the electronic states", "method": {"name": "r²SCAN, with Löwdin's projections of the states", "program": "our DFT code", "known_error": "In our tests on 61 crystals, our DFT code and VASP agreed within 0.05 eV on a centre and 1 point on a share nine times in ten, but another choice of orbitals often changes a share by 10 to 60% of itself, and typically moves a centre by 0.1 eV, or by 0.3 for an early metal's d and 0.7 for a metal's p."}, "notes": ["Our DFT code projects the states on free atoms' orbitals, made orthogonal by Löwdin's method, and our own script averages over energy, so counts and shares are approximate.", "A shell's centre is the mean energy of the middle 80% of its filled states, over all its element's atoms, and its marks are the means around their 10% and 90% points. Its count includes its share of the bonds, so a formally empty shell has one too.", "Energies are from the Fermi level, and states are counted down to −12 eV, or −17 for Cr 3d, Ti 3d and S 3p. A shell may have gaps between its marks, so its centre is a mean and needn't be a level. Weight in a distant band can pull a mark far out, and the centre too.", "Densities of states are of both spins, and are converged to about 5%, except beside narrow peaks and in dips. Those at the Fermi level are averaged over about 0.1 eV, so beside a steep edge they take in its tail.", "The rest of the states lies in shells that aren't named, such as most elements' outer s, or in no orbital, as between the atoms. Most metals' empty p shells aren't projected on, so their neighbours' counts and shares take in part of that weight.", "The remaining notes are on the crystal's structure and ground state.", "r²SCAN can give a metal moments that are too large, or that the real one lacks, and can choose the wrong order."], "caution": "The crystal's structure or ground state is in some doubt; see the notes after the results.", "structure": {"cell": {"a": 5.94, "b": 3.458, "c": 11.481, "beta": 89.92}, "sites": [["Cu", "1a", 0, 0, 0], ["Cu", "1h", 0.5, 0.5, 0.5], ["Cr", "2m", 0.0102, 0, 0.744], ["Ti", "2n", 0.4769, 0.5, 0.7554], ["S", "2m", 0.3274, 0, 0.878], ["S", "2m", 0.3344, 0, 0.3665], ["S", "2n", 0.1602, 0.5, 0.1369], ["S", "2n", 0.1691, 0.5, 0.6249]], "relaxed_in": "r²SCAN", "starting_structure": "a calculated one from the Materials Project"}, "values": {"filled_shells": {"Cu 3d": {"electrons_per_atom": 9.7, "centre_eV": -2.27, "lower_mark_eV": -4.1, "upper_mark_eV": -0.9}, "Cr 3d": {"electrons_per_atom": 4.8, "centre_eV": -2.71, "lower_mark_eV": -6.1, "upper_mark_eV": -1.1}, "Ti 3d": {"electrons_per_atom": 2.6, "centre_eV": -3.49, "lower_mark_eV": null, "upper_mark_eV": -1.0}, "S 3p": {"electrons_per_atom": 4.7, "centre_eV": -3.76, "lower_mark_eV": -5.8, "upper_mark_eV": -1.3}}, "states_at_the_fermi_level_per_eV_per_atom": 0.019, "mean_states_per_eV_per_atom_in_ranges_from_the_fermi_level": {"−1.5 to 0 eV": 0.57, "−0.3 to 0 eV": 0.12, "0 to 0.3 eV": 0.041, "0 to 1.5 eV": 0.55}, "shares_at_the_fermi_level_percent": {"S 3p": 38, "Ti 3d": 32, "Cu 3d": 20, "Cr 3d": 5, "the rest": 5}, "states_at_the_fermi_level_per_eV_per_atom_of_its_element": {"Cu 3d": 0.027, "Cr 3d": 0.006, "Ti 3d": 0.043, "S 3p": 0.013}}, "ground_state": {"method": "r²SCAN", "program": "our DFT code", "energy_above_hull_meV_per_atom": 81, "magnetic_order": "antiferromagnetic"}, "notes_on_the_results": {"notes": ["Part of Ti 3d lies far down, among the s bands, which pull its lower mark down to −8.5 eV, so that isn't given as a value.", "Within 1.5 eV of the Fermi level the density of states, per eV and atom and averaged over about 0.1 eV, is highest (0.97) at +1.45 eV. Within 1.5 eV of the Fermi level it is lowest (0.015) at +0.05 eV.", "The remaining notes are on the crystal's structure and ground state.", "The crystal lies 81 meV per atom above another structure of this formula, one from the Materials Project in space group Imma.", "The ground state's bands, in r²SCAN, touch or overlap only slightly, and that functional can close a real gap."]}, "run_times": {"this_property": ["Our DFT code, r²SCAN single point with density of states (28 atoms, 120 k-points, 798-point k-mesh for the density of states, spin-polarised): 15 min on 16 vCPUs (Intel Xeon)."]}}